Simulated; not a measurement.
{"material": "amorphous Ca₀.₉Sc₀.₁O₁.₀₅ on 4H-SiC", "family": "amorphous insulators on GaN and silicon carbide", "design": {"channel": "4H-SiC", "host": "Ca", "guest": "Sc", "share": 0.1, "nitrogen": 0}, "what": "one periodic stack of amorphous Ca₀.₉Sc₀.₁O₁.₀₅ and 4H-SiC(0001), with two interfaces", "formula": "Ca50Sc6C120H24O71Si120", "method": "Quenched from the melt with the learned potential PET-MAD, and partly relaxed in r²SCAN with the channel's inner planes held. The barriers use this stack's line-up, HSE06 edges for the channel, and dielectric-dependent PBE0 edges for the vibrating glass. The channel is two mirrored halves, whose backs are capped with hydrogen and face each other across a gap.", "check_against_measurements": {"summary": "Barriers for holes were compared with 18 photoemission values from three groups, mostly of simple oxides on GaN. A change of insulator within one group's values was 0.63 eV off, against 1.03 eV for predicting no change, but among the metal oxides alone it was hardly better than predicting no change. Barriers for electrons failed the same check (1.6 eV off, no better than no change), and oxynitrides, the interface's own dipole and the other properties are unchecked.", "properties": {"barrier for holes": {"bar": "missed, with an error in a change of 0.63 eV, where 0.5 was allowed and predicting no change gives 1.03", "least_change_taken_as_resolved": "0.65 eV"}}, "failed": {"barrier for electrons": "an error in a change of 1.63 eV, against a bar of 0.50 and 1.60 for predicting no change"}}, "known_limit": "Against 12 measured cases on GaN and SiC, ten of this method's conduction edges were within about 0.8 eV, as often high as low. MgO's was about 3 eV too low, and that of an oxide of Al and Ti 1.5 eV too high. So a change in the barrier for electrons between insulators was no better than predicting none.", "caveats": ["By our own rule, a cell is partly crystallised if its cations' strongest Bragg peak is over half a perfect crystal's. Glassy ones have 0.15 to 0.4 of it, and some lie between.", "The hybrid's gaps of these glasses can miss those of real films by about 2 eV either way. Silica's is 9.9 eV against a measured 8.9 (Afanas'ev and Stesmans, 2000), and MgO's barriers on GaN are 2.3 eV for holes and 0.1 for electrons, against a measured 1.2 and 2.8 (Supardan and colleagues, 2019)."], "quench_ps": 13.8, "partly_crystallised": false, "strongest_bragg_peak_of_the_cations": 0.487, "barriers_ev": {"electrons": null, "holes": null}, "r2scan_gap_at_one_k_point_ev": 0.13, "largest_force_left_ev_angstrom": 0.323, "structure_from_learned_potential": {"lattice_angstrom": [[9.228, 5.328, 0.0], [-9.228, 5.328, 0.0], [0.0, 0.0, 59.071]], "sites_fractional": [["Si", 0.0017, 0.5015, 0.4648], ["Si", 0.1669, 0.8294, 0.4645], ["Si", 0.008, 0.0041, 0.4651], ["Si", 0.1638, 0.3352, 0.4644], ["Si", 0.3404, 0.6676, 0.4649], ["Si", 0.3342, 0.1674, 0.4644], ["Si", 0.4978, 0.4941, 0.4651], ["Si", 0.6684, 0.8341, 0.4644], ["Si", 0.4982, 0.0033, 0.4649], ["Si", 0.6732, 0.3385, 0.4643], ["Si", 0.8344, 0.6716, 0.4643], ["Si", 0.8308, 0.1632, 0.4646], ["C", 0.1705, 0.665, 0.4538], ["C", 0.3315, 0.9993, 0.4536], ["C", 0.1693, 0.1704, 0.4535], ["C", 0.3342, 0.4992, 0.4536], ["C", 0.5028, 0.8372, 0.4539], ["C", 0.5025, 0.3323, 0.4536], ["C", 0.6641, 0.6649, 0.4538], ["C", 0.837, 0.9995, 0.4539], ["C", 0.6669, 0.1677, 0.4536], ["C", 0.8375, 0.5053, 0.4535], ["C", 0.0027, 0.8353, 0.4535], ["C", 0.9966, 0.3327, 0.4536], ["Si", 0.1673, 0.6661, 0.4218], ["Si", 0.3329, 0.9998, 0.4217], ["Si", 0.167, 0.1672, 0.4216], ["Si", 0.3335, 0.4999, 0.4217], ["Si", 0.5003, 0.8341, 0.4218], ["Si", 0.5003, 0.3332, 0.4217], ["Si", 0.6658, 0.6661, 0.4218], ["Si", 0.8341, 0.9999, 0.4218], ["Si", 0.6665, 0.1667, 0.4217], ["Si", 0.8342, 0.501, 0.4216], ["Si", 0.0005, 0.8338, 0.4217], ["Si", 0.9991, 0.3332, 0.4217], ["C", 0.1667, 0.5, 0.4107], ["C", 0.3333, 0.8333, 0.4107], ["C", 0.1667, 1.0, 0.4107], ["C", 0.3333, 0.3333, 0.4107], ["C", 0.5, 0.6667, 0.4107], ["C", 0.5, 0.1667, 0.4107], ["C", 0.6667, 0.5, 0.4107], ["C", 0.8333, 0.8333, 0.4107], ["C", 0.6667, 1.0, 0.4107], ["C", 0.8333, 0.3333, 0.4107], ["C", 0.0, 0.6667, 0.4107], ["C", 0.0, 0.1667, 0.4107], ["Si", 0.1667, 0.5, 0.3787], ["Si", 0.3333, 0.8333, 0.3787], ["Si", 0.1667, 1.0, 0.3787], ["Si", 0.3333, 0.3333, 0.3787], ["Si", 0.5, 0.6667, 0.3787], ["Si", 0.5, 0.1667, 0.3787], ["Si", 0.6667, 0.5, 0.3787], ["Si", 0.8333, 0.8333, 0.3787], ["Si", 0.6667, 1.0, 0.3787], ["Si", 0.8333, 0.3333, 0.3787], ["Si", 0.0, 0.6667, 0.3787], ["Si", 0.0, 0.1667, 0.3787], ["C", 0.1667, 0.6667, 0.368], ["C", 0.3333, 0.0, 0.368], ["C", 0.1667, 0.1667, 0.368], ["C", 0.3333, 0.5, 0.368], ["C", 0.5, 0.8333, 0.368], ["C", 0.5, 0.3333, 0.368], ["C", 0.6667, 0.6667, 0.368], ["C", 0.8333, 0.0, 0.368], ["C", 0.6667, 0.1667, 0.368], ["C", 0.8333, 0.5, 0.368], ["C", 0.0, 0.8333, 0.368], ["C", 0.0, 0.3333, 0.368], ["Si", 0.1667, 0.6667, 0.336], ["Si", 0.3333, 0.0, 0.336], ["Si", 0.1667, 0.1667, 0.336], ["Si", 0.3333, 0.5, 0.336], ["Si", 0.5, 0.8333, 0.336], ["Si", 0.5, 0.3333, 0.336], ["Si", 0.6667, 0.6667, 0.336], ["Si", 0.8333, 0.0, 0.336], ["Si", 0.6667, 0.1667, 0.336], ["Si", 0.8333, 0.5, 0.336], ["Si", 0.0, 0.8333, 0.336], ["Si", 0.0, 0.3333, 0.336], ["C", 1.0, 0.5, 0.3255], ["C", 0.1667, 0.8333, 0.3255], ["C", 0.0, 0.0, 0.3255], ["C", 0.1667, 0.3333, 0.3255], ["C", 0.3333, 0.6667, 0.3255], ["C", 0.3333, 0.1667, 0.3255], ["C", 0.5, 0.5, 0.3255], ["C", 0.6667, 0.8333, 0.3255], ["C", 0.5, 1.0, 0.3255], ["C", 0.6667, 0.3333, 0.3255], ["C", 0.8333, 0.6667, 0.3255], ["C", 0.8333, 0.1667, 0.3255], ["Si", 1.0, 0.5, 0.2934], ["Si", 0.1667, 0.8333, 0.2934], ["Si", 0.0, 0.0, 0.2934], ["Si", 0.1667, 0.3333, 0.2934], ["Si", 0.3333, 0.6667, 0.2934], ["Si", 0.3333, 0.1667, 0.2934], ["Si", 0.5, 0.5, 0.2934], ["Si", 0.6667, 0.8333, 0.2934], ["Si", 0.5, 1.0, 0.2934], ["Si", 0.6667, 0.3333, 0.2934], ["Si", 0.8333, 0.6667, 0.2934], ["Si", 0.8333, 0.1667, 0.2934], ["C", 0.1667, 0.6667, 0.2827], ["C", 0.3333, 0.0, 0.2827], ["C", 0.1667, 0.1667, 0.2827], ["C", 0.3333, 0.5, 0.2827], ["C", 0.5, 0.8333, 0.2827], ["C", 0.5, 0.3333, 0.2827], ["C", 0.6667, 0.6667, 0.2827], ["C", 0.8333, 0.0, 0.2827], ["C", 0.6667, 0.1667, 0.2827], ["C", 0.8333, 0.5, 0.2827], ["C", 0.0, 0.8333, 0.2827], ["C", 0.0, 0.3333, 0.2827], ["H", 0.1667, 0.6667, 0.2646], ["H", 0.3333, 0.0, 0.2646], ["H", 0.1667, 0.1667, 0.2646], ["H", 0.3333, 0.5, 0.2646], ["H", 0.5, 0.8333, 0.2646], ["H", 0.5, 0.3333, 0.2646], ["H", 0.6667, 0.6667, 0.2646], ["H", 0.8333, 0.0, 0.2646], ["H", 0.6667, 0.1667, 0.2646], ["H", 0.8333, 0.5, 0.2646], ["H", 0.0, 0.8333, 0.2646], ["H", 0.0, 0.3333, 0.2646], ["Si", 0.9982, 0.4989, 0.9989], ["Si", 0.1688, 0.8318, 0.9993], ["Si", 0.0005, 0.9992, 0.001], ["Si", 0.1636, 0.3333, 0.9979], ["Si", 0.3361, 0.6717, 0.9981], ["Si", 0.3274, 0.1647, 0.9993], ["Si", 0.4971, 0.4985, 0.007], ["Si", 0.665, 0.8341, 0.9979], ["Si", 0.5042, 0.0085, 0.9983], ["Si", 0.6698, 0.3381, 0.9988], ["Si", 0.8364, 0.667, 0.9979], ["Si", 0.834, 0.1646, 0.9992], ["C", 0.1678, 0.6655, 0.0101], ["C", 0.3339, 0.0016, 0.0103], ["C", 0.166, 0.1695, 0.0108], ["C", 0.331, 0.5016, 0.0101], ["C", 0.5014, 0.837, 0.0095], ["C", 0.498, 0.3307, 0.0104], ["C", 0.6662, 0.6668, 0.01], ["C", 0.831, 0.9965, 0.0105], ["C", 0.6695, 0.1712, 0.0103], ["C", 0.8337, 0.5021, 0.0104], ["C", 0.0011, 0.8316, 0.0105], ["C", 0.9998, 0.3329, 0.0103], ["Si", 0.167, 0.6668, 0.042], ["Si", 0.3331, 0.9998, 0.0421], ["Si", 0.1662, 0.1671, 0.0424], ["Si", 0.3316, 0.5005, 0.0428], ["Si", 0.5004, 0.8348, 0.0417], ["Si", 0.4998, 0.3316, 0.043], ["Si", 0.6678, 0.668, 0.0427], ["Si", 0.8322, 0.9995, 0.0423], ["Si", 0.6677, 0.1677, 0.042], ["Si", 0.8341, 0.5004, 0.0421], ["Si", 0.0005, 0.8323, 0.0423], ["Si", 0.9996, 0.3328, 0.042], ["C", 0.1667, 0.5, 0.0532], ["C", 0.3333, 0.8333, 0.0532], ["C", 0.1667, 1.0, 0.0532], ["C", 0.3333, 0.3333, 0.0532], ["C", 0.5, 0.6667, 0.0532], ["C", 0.5, 0.1667, 0.0532], ["C", 0.6667, 0.5, 0.0532], ["C", 0.8333, 0.8333, 0.0532], ["C", 0.6667, 1.0, 0.0532], ["C", 0.8333, 0.3333, 0.0532], ["C", 0.0, 0.6667, 0.0532], ["C", 0.0, 0.1667, 0.0532], ["Si", 0.1667, 0.5, 0.0852], ["Si", 0.3333, 0.8333, 0.0852], ["Si", 0.1667, 1.0, 0.0852], ["Si", 0.3333, 0.3333, 0.0852], ["Si", 0.5, 0.6667, 0.0852], ["Si", 0.5, 0.1667, 0.0852], ["Si", 0.6667, 0.5, 0.0852], ["Si", 0.8333, 0.8333, 0.0852], ["Si", 0.6667, 1.0, 0.0852], ["Si", 0.8333, 0.3333, 0.0852], ["Si", 0.0, 0.6667, 0.0852], ["Si", 0.0, 0.1667, 0.0852], ["C", 0.1667, 0.6667, 0.0959], ["C", 0.3333, 0.0, 0.0959], ["C", 0.1667, 0.1667, 0.0959], ["C", 0.3333, 0.5, 0.0959], ["C", 0.5, 0.8333, 0.0959], ["C", 0.5, 0.3333, 0.0959], ["C", 0.6667, 0.6667, 0.0959], ["C", 0.8333, 0.0, 0.0959], ["C", 0.6667, 0.1667, 0.0959], ["C", 0.8333, 0.5, 0.0959], ["C", 0.0, 0.8333, 0.0959], ["C", 0.0, 0.3333, 0.0959], ["Si", 0.1667, 0.6667, 0.1279], ["Si", 0.3333, 0.0, 0.1279], ["Si", 0.1667, 0.1667, 0.1279], ["Si", 0.3333, 0.5, 0.1279], ["Si", 0.5, 0.8333, 0.1279], ["Si", 0.5, 0.3333, 0.1279], ["Si", 0.6667, 0.6667, 0.1279], ["Si", 0.8333, 0.0, 0.1279], ["Si", 0.6667, 0.1667, 0.1279], ["Si", 0.8333, 0.5, 0.1279], ["Si", 0.0, 0.8333, 0.1279], ["Si", 0.0, 0.3333, 0.1279], ["C", 1.0, 0.5, 0.1384], ["C", 0.1667, 0.8333, 0.1384], ["C", 0.0, 0.0, 0.1384], ["C", 0.1667, 0.3333, 0.1384], ["C", 0.3333, 0.6667, 0.1384], ["C", 0.3333, 0.1667, 0.1384], ["C", 0.5, 0.5, 0.1384], ["C", 0.6667, 0.8333, 0.1384], ["C", 0.5, 1.0, 0.1384], ["C", 0.6667, 0.3333, 0.1384], ["C", 0.8333, 0.6667, 0.1384], ["C", 0.8333, 0.1667, 0.1384], ["Si", 1.0, 0.5, 0.1705], ["Si", 0.1667, 0.8333, 0.1705], ["Si", 0.0, 0.0, 0.1705], ["Si", 0.1667, 0.3333, 0.1705], ["Si", 0.3333, 0.6667, 0.1705], ["Si", 0.3333, 0.1667, 0.1705], ["Si", 0.5, 0.5, 0.1705], ["Si", 0.6667, 0.8333, 0.1705], ["Si", 0.5, 1.0, 0.1705], ["Si", 0.6667, 0.3333, 0.1705], ["Si", 0.8333, 0.6667, 0.1705], ["Si", 0.8333, 0.1667, 0.1705], ["C", 0.1667, 0.6667, 0.1812], ["C", 0.3333, 0.0, 0.1812], ["C", 0.1667, 0.1667, 0.1812], ["C", 0.3333, 0.5, 0.1812], ["C", 0.5, 0.8333, 0.1812], ["C", 0.5, 0.3333, 0.1812], ["C", 0.6667, 0.6667, 0.1812], ["C", 0.8333, 0.0, 0.1812], ["C", 0.6667, 0.1667, 0.1812], ["C", 0.8333, 0.5, 0.1812], ["C", 0.0, 0.8333, 0.1812], ["C", 0.0, 0.3333, 0.1812], ["H", 0.1667, 0.6667, 0.1993], ["H", 0.3333, 0.0, 0.1993], ["H", 0.1667, 0.1667, 0.1993], ["H", 0.3333, 0.5, 0.1993], ["H", 0.5, 0.8333, 0.1993], ["H", 0.5, 0.3333, 0.1993], ["H", 0.6667, 0.6667, 0.1993], ["H", 0.8333, 0.0, 0.1993], ["H", 0.6667, 0.1667, 0.1993], ["H", 0.8333, 0.5, 0.1993], ["H", 0.0, 0.8333, 0.1993], ["H", 0.0, 0.3333, 0.1993], ["O", 0.1197, 0.4129, 0.6324], ["O", 0.9004, 0.9579, 0.5871], ["O", 0.6894, 0.3539, 0.4918], ["O", 0.3598, 0.67, 0.4924], ["Ca", 0.29, 0.3169, 0.515], ["O", 0.3331, 0.8548, 0.6743], ["O", 0.7587, 0.3137, 0.8647], ["Sc", 0.7823, 0.7258, 0.5642], ["Ca", 0.5538, 0.2674, 0.6563], ["O", 0.3339, 0.1678, 0.4922], ["O", 0.0578, 0.0162, 0.9282], ["O", 0.3436, 0.1817, 0.5421], ["O", 0.665, 0.8207, 0.9704], ["Ca", 0.3243, 0.9732, 0.7608], ["Ca", 0.1764, 0.9182, 0.9046], ["Ca", 0.5589, 0.6406, 0.6575], ["Ca", 0.8567, 0.8606, 0.5142], ["Ca", 0.5257, 0.2074, 0.5139], ["Ca", 0.2004, 0.2798, 0.9369], ["Ca", 0.8904, 0.4721, 0.8375], ["Ca", 0.501, 0.2369, 0.9439], ["O", 0.4427, 0.0658, 0.6323], ["Ca", 0.973, 0.313, 0.5143], ["Ca", 0.84, 0.5346, 0.5141], ["Ca", 0.0152, 0.5114, 0.6106], ["O", 0.3371, 0.5133, 0.5442], ["O", 0.0025, 0.5037, 0.4928], ["O", 0.7945, 0.4147, 0.6369], ["Ca", 0.173, 0.8355, 0.7105], ["O", 0.0219, 0.3462, 0.9249], ["Ca", 0.0123, 0.1889, 0.6134], ["Ca", 0.3357, 0.8431, 0.6094], ["O", 0.2038, 0.7195, 0.9159], ["Ca", 0.6439, 0.9936, 0.5143], ["O", 0.6437, 0.1606, 0.6798], ["Ca", 0.9013, 0.953, 0.664], ["O", 0.124, 0.7382, 0.6327], ["O", 0.1723, 0.3492, 0.9709], ["O", 0.5105, 0.0253, 0.9713], ["Ca", 0.8564, 0.9935, 0.9501], ["O", 0.1428, 0.0698, 0.6342], ["O", 0.8197, 0.1489, 0.4922], ["Ca", 0.3385, 0.5068, 0.6123], ["O", 0.0025, 0.8395, 0.5443], ["O", 0.4536, 0.7353, 0.6314], ["Ca", 0.4471, 0.0621, 0.5634], ["O", 0.3352, 0.1676, 0.6751], ["O", 0.3367, 0.4894, 0.6706], ["O", 0.1122, 0.7963, 0.7469], ["O", 0.4857, 0.4758, 0.4927], ["O", 0.1766, 0.8335, 0.9716], ["O", 0.3399, 0.6726, 0.9707], ["Ca", 0.6778, 0.1822, 0.6088], ["Ca", 0.5371, 0.9384, 0.6985], ["O", 0.2276, 0.8703, 0.798], ["Ca", 0.2274, 0.8567, 0.8355], ["O", 0.2159, 0.9375, 0.5853], ["O", 0.3238, 0.0257, 0.9311], ["O", 0.6579, 0.8571, 0.6751], ["Ca", 0.5575, 0.1687, 0.8843], ["Ca", 0.1549, 0.5408, 0.9464], ["O", 0.051, 0.8503, 0.6762], ["O", 0.6703, 0.8344, 0.4924], ["O", 0.8326, 0.6847, 0.4918], ["O", 0.3177, 0.1647, 0.9718], ["Ca", 0.5203, 0.648, 0.5148], ["Ca", 0.4876, 0.1963, 0.7162], ["O", 0.902, 0.2991, 0.5878], ["Ca", 0.37, 0.862, 0.9476], ["Ca", 0.1204, 0.0841, 0.5642], ["O", 0.823, 0.668, 0.9711], ["Ca", 0.7936, 0.4005, 0.5639], ["O", 0.4427, 0.4093, 0.9361], ["Ca", 0.6442, 0.3501, 0.7814], ["Ca", 0.8752, 0.259, 0.6594], ["O", 0.563, 0.9581, 0.5871], ["Ca", 0.0364, 0.7002, 0.7807], ["Ca", 0.4687, 0.4085, 0.564], ["O", 0.464, 0.4002, 0.6325], ["Sc", 0.2393, 0.9669, 0.6587], ["Ca", 0.5618, 0.9579, 0.6517], ["O", 0.011, 0.0014, 0.9738], ["O", 0.6827, 0.2519, 0.9164], ["Sc", 0.2343, 0.2829, 0.6619], ["O", 0.3981, 0.9727, 0.7232], ["O", 0.0277, 0.0101, 0.4927], ["O", 0.7825, 0.079, 0.6316], ["O", 0.6976, 0.5424, 0.5452], ["Ca", 0.6787, 0.5149, 0.6118], ["O", 0.6736, 0.1724, 0.5417], ["O", 0.6622, 0.3476, 0.9717], ["Ca", 0.4526, 0.7415, 0.5645], ["O", 0.5705, 0.2957, 0.5875], ["Sc", 0.1455, 0.4198, 0.5637], ["O", 0.8451, 0.4961, 0.7995], ["O", 0.0372, 0.2272, 0.5461], ["O", 0.2301, 0.6109, 0.5863], ["O", 0.3338, 0.949, 0.8724], ["Ca", 0.8234, 0.3105, 0.95], ["Ca", 0.8004, 0.0803, 0.5642], ["O", 0.0307, 0.1904, 0.6706], ["O", 0.6876, 0.8388, 0.5431], ["Ca", 0.3477, 0.1871, 0.6113], ["Sc", 0.1636, 0.9901, 0.9545], ["O", 0.5049, 0.2256, 0.754], ["O", 0.9074, 0.648, 0.5846], ["O", 0.3002, 0.8343, 0.545], ["O", 0.0991, 0.6444, 0.8524], ["O", 0.0263, 0.5289, 0.545], ["Ca", 0.6866, 0.8532, 0.6102], ["Ca", 0.1994, 0.6675, 0.5146], ["Sc", 0.1082, 0.7488, 0.5625], ["Ca", 0.8885, 0.3632, 0.8973], ["Ca", 0.1928, 0.9791, 0.5151], ["Ca", 0.0162, 0.8593, 0.6103], ["O", 0.2314, 0.3092, 0.5865], ["O", 0.1652, 0.8159, 0.4919], ["Ca", 0.6049, 0.5886, 0.9564], ["Ca", 0.9223, 0.6531, 0.6538], ["Ca", 0.2531, 0.6302, 0.6563], ["O", 0.5994, 0.6411, 0.5858], ["Ca", 0.2587, 0.7147, 0.8808], ["O", 0.9896, 0.493, 0.9718], ["O", 0.7921, 0.7347, 0.6353], ["O", 0.8348, 0.1521, 0.972], ["O", 0.4935, 0.0145, 0.4926], ["O", 0.1504, 0.3374, 0.4918]]}, "structure_after_r2scan": {"lattice_angstrom": [[9.228, 5.328, 0.0], [-9.228, 5.328, 0.0], [0.0, 0.0, 59.071]], "sites_fractional": [["Si", 0.0003, 0.4999, 0.4644], ["Si", 0.1653, 0.8284, 0.4639], ["Si", 0.0063, 0.0032, 0.4646], ["Si", 0.1637, 0.3344, 0.4638], ["Si", 0.339, 0.6665, 0.4644], ["Si", 0.3332, 0.1661, 0.4637], ["Si", 0.4974, 0.4931, 0.4645], ["Si", 0.6671, 0.8327, 0.4639], ["Si", 0.4965, 0.0014, 0.4644], ["Si", 0.6712, 0.336, 0.4638], ["Si", 0.8329, 0.6702, 0.4638], ["Si", 0.8294, 0.1616, 0.4641], ["C", 0.1692, 0.664, 0.4538], ["C", 0.3302, 0.998, 0.4534], ["C", 0.1684, 0.1695, 0.4534], ["C", 0.3337, 0.4986, 0.4535], ["C", 0.5017, 0.8361, 0.4538], ["C", 0.5015, 0.3311, 0.4534], ["C", 0.6632, 0.664, 0.4537], ["C", 0.8357, 0.9984, 0.4538], ["C", 0.6656, 0.1661, 0.4535], ["C", 0.836, 0.5038, 0.4535], ["C", 0.0014, 0.8343, 0.4535], ["C", 0.9959, 0.3314, 0.4536], ["Si", 0.1671, 0.6659, 0.4216], ["Si", 0.3327, 0.9996, 0.4214], ["Si", 0.1668, 0.167, 0.4214], ["Si", 0.3335, 0.4997, 0.4215], ["Si", 0.5002, 0.834, 0.4216], ["Si", 0.5002, 0.3329, 0.4214], ["Si", 0.6656, 0.6659, 0.4215], ["Si", 0.834, 0.9996, 0.4216], ["Si", 0.6663, 0.1664, 0.4215], ["Si", 0.834, 0.5008, 0.4214], ["Si", 0.0003, 0.8337, 0.4215], ["Si", 0.9989, 0.333, 0.4215], ["C", 0.1667, 0.5, 0.4107], ["C", 0.3333, 0.8333, 0.4107], ["C", 0.1667, 1.0, 0.4107], ["C", 0.3333, 0.3333, 0.4107], ["C", 0.5, 0.6667, 0.4107], ["C", 0.5, 0.1667, 0.4107], ["C", 0.6667, 0.5, 0.4107], ["C", 0.8333, 0.8333, 0.4107], ["C", 0.6667, 1.0, 0.4107], ["C", 0.8333, 0.3333, 0.4107], ["C", 0.0, 0.6667, 0.4107], ["C", 0.0, 0.1667, 0.4107], ["Si", 0.1667, 0.5, 0.3787], ["Si", 0.3333, 0.8333, 0.3787], ["Si", 0.1667, 1.0, 0.3787], ["Si", 0.3333, 0.3333, 0.3787], ["Si", 0.5, 0.6667, 0.3787], ["Si", 0.5, 0.1667, 0.3787], ["Si", 0.6667, 0.5, 0.3787], ["Si", 0.8333, 0.8333, 0.3787], ["Si", 0.6667, 1.0, 0.3787], ["Si", 0.8333, 0.3333, 0.3787], ["Si", 0.0, 0.6667, 0.3787], ["Si", 0.0, 0.1667, 0.3787], ["C", 0.1667, 0.6667, 0.368], ["C", 0.3333, 0.0, 0.368], ["C", 0.1667, 0.1667, 0.368], ["C", 0.3333, 0.5, 0.368], ["C", 0.5, 0.8333, 0.368], ["C", 0.5, 0.3333, 0.368], ["C", 0.6667, 0.6667, 0.368], ["C", 0.8333, 0.0, 0.368], ["C", 0.6667, 0.1667, 0.368], ["C", 0.8333, 0.5, 0.368], ["C", 0.0, 0.8333, 0.368], ["C", 0.0, 0.3333, 0.368], ["Si", 0.1667, 0.6667, 0.336], ["Si", 0.3333, 0.0, 0.336], ["Si", 0.1667, 0.1667, 0.336], ["Si", 0.3333, 0.5, 0.336], ["Si", 0.5, 0.8333, 0.336], ["Si", 0.5, 0.3333, 0.336], ["Si", 0.6667, 0.6667, 0.336], ["Si", 0.8333, 0.0, 0.336], ["Si", 0.6667, 0.1667, 0.336], ["Si", 0.8333, 0.5, 0.336], ["Si", 0.0, 0.8333, 0.336], ["Si", 0.0, 0.3333, 0.336], ["C", 1.0, 0.5, 0.3255], ["C", 0.1667, 0.8333, 0.3255], ["C", 0.0, 0.0, 0.3255], ["C", 0.1667, 0.3333, 0.3255], ["C", 0.3333, 0.6667, 0.3255], ["C", 0.3333, 0.1667, 0.3255], ["C", 0.5, 0.5, 0.3255], ["C", 0.6667, 0.8333, 0.3255], ["C", 0.5, 1.0, 0.3255], ["C", 0.6667, 0.3333, 0.3255], ["C", 0.8333, 0.6667, 0.3255], ["C", 0.8333, 0.1667, 0.3255], ["Si", 1.0, 0.5, 0.2934], ["Si", 0.1667, 0.8333, 0.2934], ["Si", 0.0, 0.0, 0.2934], ["Si", 0.1667, 0.3333, 0.2934], ["Si", 0.3333, 0.6667, 0.2934], ["Si", 0.3333, 0.1667, 0.2934], ["Si", 0.5, 0.5, 0.2934], ["Si", 0.6667, 0.8333, 0.2934], ["Si", 0.5, 1.0, 0.2934], ["Si", 0.6667, 0.3333, 0.2934], ["Si", 0.8333, 0.6667, 0.2934], ["Si", 0.8333, 0.1667, 0.2934], ["C", 0.1667, 0.6667, 0.2827], ["C", 0.3333, 0.0, 0.2827], ["C", 0.1667, 0.1667, 0.2827], ["C", 0.3333, 0.5, 0.2827], ["C", 0.5, 0.8333, 0.2827], ["C", 0.5, 0.3333, 0.2827], ["C", 0.6667, 0.6667, 0.2827], ["C", 0.8333, 0.0, 0.2827], ["C", 0.6667, 0.1667, 0.2827], ["C", 0.8333, 0.5, 0.2827], ["C", 0.0, 0.8333, 0.2827], ["C", 0.0, 0.3333, 0.2827], ["H", 0.1667, 0.6667, 0.2646], ["H", 0.3333, 0.0, 0.2646], ["H", 0.1667, 0.1667, 0.2646], ["H", 0.3333, 0.5, 0.2646], ["H", 0.5, 0.8333, 0.2646], ["H", 0.5, 0.3333, 0.2646], ["H", 0.6667, 0.6667, 0.2646], ["H", 0.8333, 0.0, 0.2646], ["H", 0.6667, 0.1667, 0.2646], ["H", 0.8333, 0.5, 0.2646], ["H", 0.0, 0.8333, 0.2646], ["H", 0.0, 0.3333, 0.2646], ["Si", 0.996, 0.4971, 0.9995], ["Si", 0.1688, 0.8302, 0.0], ["Si", 0.0011, 0.9996, 0.0013], ["Si", 0.1648, 0.3324, 0.999], ["Si", 0.3367, 0.6709, 0.9994], ["Si", 0.3274, 0.1636, 0.9994], ["Si", 0.4969, 0.4982, 0.0075], ["Si", 0.6635, 0.8317, 0.9981], ["Si", 0.5054, 0.0096, 0.9989], ["Si", 0.6685, 0.3385, 0.9986], ["Si", 0.8379, 0.6681, 0.9982], ["Si", 0.8342, 0.1642, 0.9991], ["C", 0.1667, 0.6636, 0.0103], ["C", 0.3342, 0.001, 0.0103], ["C", 0.1667, 0.1687, 0.0109], ["C", 0.3312, 0.501, 0.0107], ["C", 0.5019, 0.8378, 0.0098], ["C", 0.4973, 0.3301, 0.0102], ["C", 0.6666, 0.6662, 0.0099], ["C", 0.8308, 0.9959, 0.0103], ["C", 0.6706, 0.1725, 0.01], ["C", 0.8326, 0.5017, 0.0104], ["C", 0.0019, 0.8321, 0.0106], ["C", 0.9996, 0.3319, 0.0103], ["Si", 0.1666, 0.6664, 0.0423], ["Si", 0.3331, 0.9998, 0.0422], ["Si", 0.1663, 0.1668, 0.0425], ["Si", 0.3317, 0.5002, 0.0432], ["Si", 0.5007, 0.8351, 0.0419], ["Si", 0.4995, 0.3314, 0.0431], ["Si", 0.6677, 0.6675, 0.0429], ["Si", 0.8321, 0.9994, 0.0422], ["Si", 0.6682, 0.1682, 0.042], ["Si", 0.8337, 0.5002, 0.0421], ["Si", 0.0006, 0.8323, 0.0424], ["Si", 0.9994, 0.3324, 0.0421], ["C", 0.1667, 0.5, 0.0532], ["C", 0.3333, 0.8333, 0.0532], ["C", 0.1667, 1.0, 0.0532], ["C", 0.3333, 0.3333, 0.0532], ["C", 0.5, 0.6667, 0.0532], ["C", 0.5, 0.1667, 0.0532], ["C", 0.6667, 0.5, 0.0532], ["C", 0.8333, 0.8333, 0.0532], ["C", 0.6667, 1.0, 0.0532], ["C", 0.8333, 0.3333, 0.0532], ["C", 0.0, 0.6667, 0.0532], ["C", 0.0, 0.1667, 0.0532], ["Si", 0.1667, 0.5, 0.0852], ["Si", 0.3333, 0.8333, 0.0852], ["Si", 0.1667, 1.0, 0.0852], ["Si", 0.3333, 0.3333, 0.0852], ["Si", 0.5, 0.6667, 0.0852], ["Si", 0.5, 0.1667, 0.0852], ["Si", 0.6667, 0.5, 0.0852], ["Si", 0.8333, 0.8333, 0.0852], ["Si", 0.6667, 1.0, 0.0852], ["Si", 0.8333, 0.3333, 0.0852], ["Si", 0.0, 0.6667, 0.0852], ["Si", 0.0, 0.1667, 0.0852], ["C", 0.1667, 0.6667, 0.0959], ["C", 0.3333, 0.0, 0.0959], ["C", 0.1667, 0.1667, 0.0959], ["C", 0.3333, 0.5, 0.0959], ["C", 0.5, 0.8333, 0.0959], ["C", 0.5, 0.3333, 0.0959], ["C", 0.6667, 0.6667, 0.0959], ["C", 0.8333, 0.0, 0.0959], ["C", 0.6667, 0.1667, 0.0959], ["C", 0.8333, 0.5, 0.0959], ["C", 0.0, 0.8333, 0.0959], ["C", 0.0, 0.3333, 0.0959], ["Si", 0.1667, 0.6667, 0.1279], ["Si", 0.3333, 0.0, 0.1279], ["Si", 0.1667, 0.1667, 0.1279], ["Si", 0.3333, 0.5, 0.1279], ["Si", 0.5, 0.8333, 0.1279], ["Si", 0.5, 0.3333, 0.1279], ["Si", 0.6667, 0.6667, 0.1279], ["Si", 0.8333, 0.0, 0.1279], ["Si", 0.6667, 0.1667, 0.1279], ["Si", 0.8333, 0.5, 0.1279], ["Si", 0.0, 0.8333, 0.1279], ["Si", 0.0, 0.3333, 0.1279], ["C", 1.0, 0.5, 0.1384], ["C", 0.1667, 0.8333, 0.1384], ["C", 0.0, 0.0, 0.1384], ["C", 0.1667, 0.3333, 0.1384], ["C", 0.3333, 0.6667, 0.1384], ["C", 0.3333, 0.1667, 0.1384], ["C", 0.5, 0.5, 0.1384], ["C", 0.6667, 0.8333, 0.1384], ["C", 0.5, 1.0, 0.1384], ["C", 0.6667, 0.3333, 0.1384], ["C", 0.8333, 0.6667, 0.1384], ["C", 0.8333, 0.1667, 0.1384], ["Si", 1.0, 0.5, 0.1705], ["Si", 0.1667, 0.8333, 0.1705], ["Si", 0.0, 0.0, 0.1705], ["Si", 0.1667, 0.3333, 0.1705], ["Si", 0.3333, 0.6667, 0.1705], ["Si", 0.3333, 0.1667, 0.1705], ["Si", 0.5, 0.5, 0.1705], ["Si", 0.6667, 0.8333, 0.1705], ["Si", 0.5, 1.0, 0.1705], ["Si", 0.6667, 0.3333, 0.1705], ["Si", 0.8333, 0.6667, 0.1705], ["Si", 0.8333, 0.1667, 0.1705], ["C", 0.1667, 0.6667, 0.1812], ["C", 0.3333, 0.0, 0.1812], ["C", 0.1667, 0.1667, 0.1812], ["C", 0.3333, 0.5, 0.1812], ["C", 0.5, 0.8333, 0.1812], ["C", 0.5, 0.3333, 0.1812], ["C", 0.6667, 0.6667, 0.1812], ["C", 0.8333, 0.0, 0.1812], ["C", 0.6667, 0.1667, 0.1812], ["C", 0.8333, 0.5, 0.1812], ["C", 0.0, 0.8333, 0.1812], ["C", 0.0, 0.3333, 0.1812], ["H", 0.1667, 0.6667, 0.1993], ["H", 0.3333, 0.0, 0.1993], ["H", 0.1667, 0.1667, 0.1993], ["H", 0.3333, 0.5, 0.1993], ["H", 0.5, 0.8333, 0.1993], ["H", 0.5, 0.3333, 0.1993], ["H", 0.6667, 0.6667, 0.1993], ["H", 0.8333, 0.0, 0.1993], ["H", 0.6667, 0.1667, 0.1993], ["H", 0.8333, 0.5, 0.1993], ["H", 0.0, 0.8333, 0.1993], ["H", 0.0, 0.3333, 0.1993], ["O", 0.1135, 0.4012, 0.6317], ["O", 0.8976, 0.9541, 0.5872], ["O", 0.6847, 0.3473, 0.4915], ["O", 0.3565, 0.6684, 0.4922], ["Ca", 0.294, 0.3161, 0.5136], ["O", 0.3345, 0.8461, 0.6732], ["O", 0.8294, 0.3696, 0.8641], ["Sc", 0.7746, 0.7143, 0.5628], ["Ca", 0.55, 0.2569, 0.6539], ["O", 0.3326, 0.1656, 0.4918], ["O", 0.0512, 0.0054, 0.9286], ["O", 0.3377, 0.1733, 0.542], ["O", 0.6596, 0.8137, 0.9704], ["Ca", 0.3673, 0.0054, 0.7571], ["Ca", 0.1468, 0.9048, 0.9063], ["Ca", 0.5542, 0.6294, 0.6557], ["Ca", 0.8523, 0.8552, 0.513], ["Ca", 0.521, 0.2002, 0.5129], ["Ca", 0.1969, 0.2696, 0.9375], ["Ca", 0.9468, 0.5115, 0.8352], ["Ca", 0.4962, 0.2264, 0.9428], ["O", 0.4382, 0.0533, 0.6313], ["Ca", 0.976, 0.3096, 0.5129], ["Ca", 0.8326, 0.5265, 0.5127], ["Ca", 0.0091, 0.5019, 0.6096], ["O", 0.3306, 0.5041, 0.5443], ["O", 0.0001, 0.5009, 0.4927], ["O", 0.7905, 0.4062, 0.6361], ["Ca", 0.1889, 0.8549, 0.7086], ["O", 0.0342, 0.3526, 0.9257], ["Ca", 0.0068, 0.1791, 0.6112], ["Ca", 0.3299, 0.8313, 0.6081], ["O", 0.13, 0.6873, 0.9025], ["Ca", 0.643, 0.9924, 0.5129], ["O", 0.646, 0.1567, 0.6792], ["Ca", 0.9007, 0.944, 0.6621], ["O", 0.1213, 0.7307, 0.632], ["O", 0.1763, 0.3467, 0.9717], ["O", 0.5147, 0.0305, 0.9716], ["Ca", 0.8507, 0.985, 0.9513], ["O", 0.138, 0.0534, 0.6335], ["O", 0.8176, 0.1472, 0.4918], ["Ca", 0.3317, 0.4945, 0.6108], ["O", 0.9948, 0.8286, 0.5445], ["O", 0.4488, 0.7238, 0.6306], ["Ca", 0.4401, 0.0511, 0.5623], ["O", 0.3338, 0.1582, 0.6729], ["O", 0.3337, 0.4803, 0.6697], ["O", 0.1437, 0.8211, 0.7452], ["O", 0.4865, 0.475, 0.4924], ["O", 0.1783, 0.8285, 0.9721], ["O", 0.3439, 0.6708, 0.9719], ["Ca", 0.6713, 0.1695, 0.6073], ["Ca", 0.5365, 0.9211, 0.6967], ["O", 0.2972, 0.9143, 0.7922], ["Ca", 0.3191, 0.9087, 0.8294], ["O", 0.2106, 0.9271, 0.5849], ["O", 0.312, 0.998, 0.9312], ["O", 0.6571, 0.8456, 0.6735], ["Ca", 0.6243, 0.1964, 0.8809], ["Ca", 0.1586, 0.5163, 0.9517], ["O", 0.0486, 0.8414, 0.6749], ["O", 0.6681, 0.832, 0.4921], ["O", 0.8305, 0.6818, 0.4915], ["O", 0.3168, 0.1589, 0.9715], ["Ca", 0.5139, 0.6463, 0.5134], ["Ca", 0.5325, 0.204, 0.7113], ["O", 0.8946, 0.2888, 0.5874], ["Ca", 0.3774, 0.8596, 0.9512], ["Ca", 0.1157, 0.0785, 0.5632], ["O", 0.8281, 0.6723, 0.9712], ["Ca", 0.786, 0.389, 0.563], ["O", 0.4384, 0.4002, 0.9355], ["Ca", 0.7169, 0.3813, 0.7745], ["Ca", 0.877, 0.2505, 0.6573], ["O", 0.5572, 0.9461, 0.5868], ["Ca", 0.0932, 0.7312, 0.7795], ["Ca", 0.4603, 0.397, 0.5632], ["O", 0.4565, 0.3882, 0.632], ["Sc", 0.2346, 0.9566, 0.6564], ["Ca", 0.558, 0.9471, 0.6502], ["O", 0.0129, 0.0032, 0.9739], ["O", 0.7013, 0.2769, 0.9152], ["Sc", 0.2338, 0.2744, 0.6604], ["O", 0.4183, 0.9822, 0.7203], ["O", 0.024, 0.0093, 0.4926], ["O", 0.7775, 0.0683, 0.6307], ["O", 0.6929, 0.529, 0.5454], ["Ca", 0.6741, 0.5052, 0.6104], ["O", 0.6645, 0.1614, 0.5421], ["O", 0.657, 0.35, 0.9711], ["Ca", 0.4471, 0.7313, 0.5636], ["O", 0.5649, 0.2856, 0.5873], ["Sc", 0.1353, 0.4179, 0.5619], ["O", 0.8986, 0.5252, 0.7953], ["O", 0.0285, 0.2192, 0.5463], ["O", 0.2247, 0.5992, 0.5864], ["O", 0.4178, 0.9794, 0.8647], ["Ca", 0.8208, 0.3099, 0.95], ["Ca", 0.7948, 0.0711, 0.5631], ["O", 0.0296, 0.1802, 0.6693], ["O", 0.6847, 0.827, 0.5434], ["Ca", 0.3403, 0.1755, 0.6096], ["Sc", 0.1601, 0.9816, 0.9556], ["O", 0.5655, 0.2482, 0.7489], ["O", 0.9034, 0.635, 0.5847], ["O", 0.2961, 0.8216, 0.5456], ["O", 0.1643, 0.694, 0.8418], ["O", 0.0257, 0.5176, 0.5454], ["Ca", 0.6816, 0.8429, 0.6087], ["Ca", 0.1951, 0.6674, 0.5133], ["Sc", 0.1024, 0.7413, 0.562], ["Ca", 0.9409, 0.4391, 0.9001], ["Ca", 0.1857, 0.9789, 0.5136], ["Ca", 0.0094, 0.8479, 0.6089], ["O", 0.2295, 0.2899, 0.5873], ["O", 0.162, 0.8152, 0.4916], ["Ca", 0.6053, 0.5703, 0.9581], ["Ca", 0.9189, 0.6439, 0.6527], ["Ca", 0.2495, 0.6199, 0.6552], ["O", 0.593, 0.6296, 0.5855], ["Ca", 0.2789, 0.7452, 0.8746], ["O", 0.9843, 0.488, 0.9723], ["O", 0.7884, 0.7241, 0.6342], ["O", 0.835, 0.1519, 0.9717], ["O", 0.4902, 0.0104, 0.4923], ["O", 0.1531, 0.3373, 0.4914]]}, "definitions": "The barrier for holes is the channel's valence edge less the insulator's, and that for electrons is the insulator's conduction edge less the channel's. By our own rule, the glass's valence edge passes over one filled level for every 20 anions, which in oxides usually puts it 0.2 to 0.7 eV under the highest, and with nitrogen can put it further. Its conduction edge passes over up to as many empty levels that are spread over fewer than ten atoms.", "notes_on_the_results": {"why_null": "Most of this design's stacks have no gap, so charge can cross their interfaces and pin the line-up. The mean barriers are left null, as are those of each stack with no gap."}, "run_times": ["r²SCAN and HSE06 on the channel's crystal (8 atoms): 8 s on 16 vCPUs (Intel Xeon).", "melt, quench and vibrations of the glass with PET-MAD, 6 runs (115 atoms): 2,684 to 2,909 s each on 4 vCPUs (AMD EPYC).", "r²SCAN relaxation of the glass in the DFT code, 6 runs (115 atoms): 146 to 559 s each on 16 vCPUs (AMD EPYC, Intel Xeon).", "levels of the glass in the DFT code, once with HSE06 and twice with dielectric-dependent PBE0, 6 runs (115 atoms): 338 to 557 s each on 16 vCPUs (AMD EPYC, Intel Xeon).", "melt and quench of the insulator on the channel with PET-MAD, 10 runs (295 atoms): 693 to 1,524 s each on 16 vCPUs (AMD EPYC, Intel Xeon).", "r²SCAN relaxation of the stack in the DFT code, 10 runs (391 atoms): 559 to 1,238 s each on 16 vCPUs (AMD EPYC, Intel Xeon)."]}